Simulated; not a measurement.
{"formula": "Bi6RuO12", "space_group": "P-1", "property": "relaxed structure and formation energy", "method": {"name": "r²SCAN", "program": "dft", "known_error": "On oxides and halides in our tests, it missed measured formation enthalpies by 0.07 eV per atom and volumes by 1% on average. Its competing phases and elements may have used any of our builds. Put on one zero, their energies agreed within 0.13 meV per atom in nine of ten, but about one magnetic run in fifty ended in another state."}, "notes": ["A learned potential took the relaxation's first steps, and DFT finished it. No distortion of lower symmetry was looked for, except any that an order of spins or orbitals brings, so the crystal may be unstable against one.", "The values with spin–orbit coupling rest on a further run, with no atom moved and the spins started along c. All the others leave it out. In our tests on four compounds of Pb, formation energies lay 0.12 eV per atom below measured enthalpies on average without the coupling, and 0.03 below with it.", "The hull is built from a list of measured and predicted phases of these elements, in the same method. Most of those were relaxed by a learned potential and then loosely by DFT, which in a few left the potential's cell as it was.", "In our tests the cohesive energies of 22 transition metals missed by 0.4 eV per atom on average, and a compound carries its elements' errors in proportion.", "Without spin–orbit coupling, which lowers free atoms of Tl, Pb, Bi and Po, the cohesive energy is too high.", "The states at the Fermi level are averaged over about 0.1 eV.", "A label such as Bi1 counts that element's sites, in the structure's order.", "The formation energy is relative to rhombohedral Bi, hcp Ru and O₂ molecules.", "Without a U, r²SCAN can turn an insulating oxide or halide with moments into a metal.", "The magnetic orders were compared without spin–orbit coupling, which is strong on Ru, and can change which is lowest.", "r²SCAN can give a metal moments that are too large, or that the real one lacks, and can choose the wrong order."], "caution": "Some of these results are doubtful; see the notes after them.", "structure": {"cell": {"a": 6.677, "b": 6.685, "c": 6.745, "alpha": 98.67, "beta": 101.7, "gamma": 100.15}, "sites": [["Bi", "2i", 0.1476, 0.5865, 0.2908], ["Bi", "2i", 0.2913, 0.1429, 0.5837], ["Bi", "2i", 0.4176, 0.7075, 0.8531], ["Ru", "1a", 0, 0, 0], ["O", "2i", 0.0144, 0.7153, 0.9351], ["O", "2i", 0.0716, 0.9769, 0.2895], ["O", "2i", 0.1747, 0.4158, 0.5426], ["O", "2i", 0.2948, 0.0684, 0.9898], ["O", "2i", 0.4256, 0.5514, 0.1772], ["O", "2i", 0.4412, 0.8003, 0.5583]], "relaxed_in": "r²SCAN", "before_relaxation": {"source": "a calculated one from the Alexandria database", "space_group": "R-3", "cell": {"a": 10.278, "c": 9.474}, "sites": [["Bi", "18f", 0.0486, 0.2501, 0.6556], ["Ru", "3a", 0, 0, 0], ["O", "18f", 0.0402, 0.2117, 0.3933], ["O", "18f", 0.0425, 0.1789, 0.8878]]}}, "values": {"formation_energy_eV_per_atom": -1.213, "energy_above_hull_meV_per_atom": 25, "cohesive_energy_eV_per_atom": 4.06, "band_gap_eV": 0.0, "states_at_fermi_level_per_eV_per_atom": 0.17, "unenhanced_sommerfeld_coefficient_mJ_per_K2_per_mol_of_atoms": 0.4, "density_g_per_cm3": 9.02, "volume_Å3_per_atom": 14.99, "magnetic_order": "antiferromagnetic", "kind_of_order_is_decided_in_this_method": true, "net_moment_μB_per_formula_unit": 0.0, "formation_energy_with_spin_orbit_eV_per_atom": -1.067, "band_gap_with_spin_orbit_eV": 0.0, "states_at_fermi_level_with_spin_orbit_per_eV_per_atom": 0.17, "dimensions_of_bonding": 3, "is_polar": false, "nearest_neighbours_Å": {"Ru–O": 1.91, "Bi–O": 2.14}, "neighbours": {"Bi1": "7 O at 2.18 to 2.75 Å", "Bi2 and Bi3": "7 O (3 at 2.14 to 2.21 and 4 at 2.56 to 2.86 Å)", "Ru": "6 O (2 at 1.91, 2 at 1.95 and 2 at 1.96 Å) [RuO₆ octahedron, angles 87 to 93°]", "O1, O2 and O4": "1 Ru at 1.91 to 1.96 Å and 3 Bi (1 at 2.18 to 2.28 and 2 at 2.70 to 2.86 Å)", "O3 and O5": "4 Bi (2 at 2.14 to 2.18 and 2 at 2.56 to 2.66 Å, the nearest two 131 to 132° apart)", "O6": "4 Bi at 2.19 to 2.65 Å"}, "shortest_distances_of_other_pairs_Å": {"Bi–Bi": 3.73, "Bi–Ru": 3.78}, "lowest_mixture_of_other_formulas": [{"formula": "Bi7Ru3O18", "space_group": "Cm", "share_of_atoms": 0.491, "formation_energy_eV_per_atom": -1.242, "structure_is_by_analogy": true}, {"formula": "Bi4O7", "space_group": "P-1", "share_of_atoms": 0.289, "formation_energy_eV_per_atom": -1.197, "structure_is_from": "the Materials Project"}, {"formula": "Bi2O3", "space_group": "P2_1/c", "share_of_atoms": 0.219, "formation_energy_eV_per_atom": -1.284, "structure_is_from": "the Materials Project"}], "energy_above_that_mixture_meV_per_atom": 25}, "notes_on_the_results": {"notes": ["The crystal's relaxation began in space group R-3 with 19 atoms in the primitive cell, and didn't keep that symmetry.", "Through its 7 O, each Bi shares edges with 8 Bi and 1 Ru, and corners with 2 Bi and 1 Ru. Through its 6 O, Ru shares edges with 6 Bi, and corners with 6 Bi.", "The strongest bonds, judged by their lengths, form a three-dimensional network, which would be layers without the Bi–O bonds of 2.62 Å or more.", "Another structure of this formula, one from Alexandria in space group R-3, is level with the crystal, and has nearly the same volume.", "Against the structure on which the magnetic orders were first compared, the lowest one's relaxation strains the crystal by up to 2.0% and shifts atoms by up to 0.12 Å."]}, "run_times": {"relaxation_and_ground_state": ["The learned potential PET-MAD, first guess at the structure, which DFT may not use (19 atoms): 14 s on 4 vCPUs (AMD EPYC).", "r²SCAN single point, 2 runs (19 atoms): 6 s (100 k-points, light settings) and 10 s (54 k-points, spin-polarised) on 4 vCPUs (AMD EPYC).", "r²SCAN single point, 11 runs (spin-polarised, light settings): from 4 s (19 atoms, 80 k-points) to 42 s (76 atoms, 32 k-points) on 16 vCPUs (AMD EPYC), summing to 2.4 min.", "r²SCAN relaxation, 10 runs (spin-polarised): from 11 s (19 atoms, 162 k-points, 3 steps) to 7.2 min (38 atoms, 256 k-points, 7 steps) on 16 vCPUs (AMD EPYC), summing to 25 min.", "r²SCAN single point with band energies (38 atoms, 256 k-points, bands at 232 k-points, spin-polarised): 2.9 min on 16 vCPUs (AMD EPYC).", "r²SCAN single point with density of states (38 atoms, 36 k-points, 288-point k-mesh for the density of states, spin-polarised): 77 s on 16 vCPUs (AMD EPYC).", "r²SCAN+SOC single point with density of states (38 atoms, 36 k-points, 288-point k-mesh for the density of states): 30 min on 16 vCPUs (AMD EPYC).", "Together these used 17 vCPU-hours."]}}